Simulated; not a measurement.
{"material": "amorphous SiO₂/largely crystalline HfO₂ with an oxide layer of 75% Sn and 25% Sc", "family": "dipole layers between amorphous silica and largely crystalline hafnia", "design": {"dopant": "Sc", "codopant": "Sn", "share": 75}, "added_cations_1e14_per_cm2": {"Sc": 1.81, "Sn": 5.44}, "method": "Learned potentials made this structure. NEP89 quenched the two films, and PET-MAD relaxed them, and then, with every mass set to 25 u, melted the middle of the stack at 5000 K, held it at 3200 K for 4.5 ps, cooled it to 1400 K in 9 ps and then to 100 K, and relaxed it. r²SCAN at 500 eV (PAW, Γ point, dipole correction) then relaxed it for up to 12 steps, towards 0.12 eV/Å. Atoms tagged 0 stayed where the potentials put them, and those tagged 2 moved as one body. The undoped stacks' and crystalline oxides' values were calculated beforehand in the DFT code, with the same PAW files. A threshold shift is the vacuum step of a blank, which is the same stack with a layer of HfO₂, less this stack's.", "check_against_measurements": "This method missed its check: for six elements, differences between mean shifts were 0.32 V off, where 0.25 was allowed and predicting no change gives 0.44. That supports a large change's direction, and not its size. The other quantities are unchecked. Measured with Sc alone, in other stacks: −0.05 V for a whole film of its oxide, with fixed charge taken out (Adachi et al., ECS Transactions 11(4), 157, 2007). No measured shift was compared for Sn.", "limits": "There is no silicon channel, gate metal or fixed charge, and the layer was put at the interface by hand. The potentials have no explicit long-range electrostatics. PET-MAD's energies favour large dipoles more than r²SCAN's do, so it probably exaggerates differences between layers. The slab's free faces can set its gap. The melt's height is fixed by an assumed volume for each oxide, which the added thickness mostly repeats.", "note": "This is one small glass. Its step scatters from glass to glass by 0.6 to 1.2 V, depending on the layer, so only the mean of many is a prediction. A state's shares are as the DFT code divides it among the atoms, and another division would give other shares.", "zero_of_the_shifts": "The blank only adds HfO₂ to HfO₂, which should shift nothing, yet its vacuum step lies 0.26 ± 0.05 V from that of the stack with no layer, for an unknown cause. So the zero of these shifts is unsure by about that much, and those from the blank were mostly more negative than the measured ones. This layer's mean shift is negative from the blank and positive from the stack with no layer, so the calculation doesn't show which way it moves a threshold.", "threshold_shift_of_all_cells_V": {"mean": -0.063, "standard_error": 0.071, "cells": 120, "mean_from_the_stack_with_no_layer": 0.221}, "r2SCAN": {"vacuum_step_hafnia_less_silica_eV": -0.584, "slab_gap_eV": 0.589, "highest_filled_state_shares": {"O": 0.95, "Si": 0.0, "Hf": 0.05, "Sn": 0.0, "Sc": 0.0}, "lowest_empty_state_shares": {"O": 0.52, "Si": 0.02, "Hf": 0.0, "Sn": 0.44, "Sc": 0.01}, "threshold_shift_V": -1.091, "largest_force_left_eV_per_angstrom": 0.42, "dopants": {"Sc": {"effective_coordination_number": 4.26, "oxygen_bond_angstrom": 2.082, "share_of_its_oxygens_on_Si": 0.27, "share_of_its_oxygens_on_Hf": 0.55}, "Sn": {"effective_coordination_number": 4.61, "oxygen_bond_angstrom": 2.021, "share_of_its_oxygens_on_Si": 0.17, "share_of_its_oxygens_on_Hf": 0.7}}, "Si_O_Si_bridges": 44, "oxygens_on_one_Si": 8, "O_O_bonds": 0}, "structure_from_the_learned_potentials": {"cell_angstrom": [10.5, 10.5, 30.0], "elements": "O O O Si O O O Si Si Si O O O O Si O O O O O O O O O O Si Si O O O Si Si O Si O O Si O O O Si Si Si O Si O O Si O O O O O O O O Si O Si O O Si Si O Si O Si Si O Si O O O Hf O O Hf O O Hf O O O Hf O O Hf Hf Hf O O Hf Hf O O O Hf Hf O O O O O O O Hf O Hf Hf Hf O O O O O O O Hf O O Hf O O Hf O Hf O O O Hf Hf O Hf O O O O O O O O Hf Hf O O O O O Sn O O O O Sn O Sn O O Sn Sn Sc Sc O O O O Sn", "tags": "10011101101011011000001010011010111000100000101001110010001011000011011122122111111212222111221121222212211112121222111122112111111121211222212111111111111111111111111", "positions_angstrom": [[6.222, 9.572, 12.777], [8.244, 7.063, 5.49], [1.873, 1.411, 7.309], [2.797, 4.655, 13.902], [0.795, 5.54, 17.603], [2.256, 6.211, 10.486], [1.326, 9.439, 7.578], [6.344, 6.134, 10.895], [10.048, 2.737, 9.921], [7.905, 9.722, 8.785], [6.006, 3.055, 10.213], [9.821, 8.393, 6.768], [6.945, 7.407, 11.669], [9.256, 1.594, 10.77], [4.308, 3.884, 6.698], [2.01, 0.912, 11.952], [3.676, 4.028, 10.774], [9.495, 9.501, 9.115], [7.973, 9.884, 5.574], [5.726, 4.216, 5.975], [7.394, 2.097, 5.842], [3.8, 10.243, 7.803], [8.671, 8.873, 12.548], [7.485, 3.846, 7.891], [7.308, 5.843, 9.616], [7.238, 3.66, 6.278], [0.405, 1.994, 7.058], [0.951, 2.968, 10.686], [6.233, 4.932, 11.96], [1.698, 5.361, 8.045], [3.564, 5.593, 11.207], [2.68, 9.256, 8.426], [1.015, 0.214, 17.266], [2.073, 9.809, 11.607], [5.718, 2.288, 12.717], [7.784, 0.582, 7.904], [1.443, 4.853, 6.514], [3.001, 4.612, 6.004], [3.94, 4.019, 14.816], [8.394, 4.509, 5.5], [8.338, 4.94, 8.749], [3.43, 1.327, 7.699], [1.965, 6.646, 8.984], [0.536, 7.417, 9.041], [7.272, 9.013, 11.718], [4.382, 4.26, 8.302], [9.333, 4.187, 9.767], [0.031, 8.687, 8.171], [7.431, 8.528, 7.747], [2.374, 9.637, 9.996], [6.079, 2.113, 15.564], [9.489, 1.642, 18.754], [0.649, 3.451, 6.422], [0.347, 5.81, 5.711], [7.193, 9.673, 10.231], [4.195, 2.248, 6.611], [9.213, 5.822, 6.026], [9.158, 5.789, 7.653], [6.456, 3.332, 11.798], [9.852, 1.128, 6.178], [3.427, 5.701, 12.793], [1.358, 2.375, 12.161], [8.248, 0.815, 6.35], [3.086, 7.684, 8.365], [8.273, 8.459, 6.331], [10.147, 2.132, 8.454], [10.147, 8.902, 13.261], [4.506, 3.286, 9.621], [3.798, 1.894, 9.171], [8.973, 1.954, 12.345], [0.649, 9.107, 11.99], [4.798, 6.419, 10.515], [9.24, 1.055, 22.234], [5.317, 9.892, 22.935], [5.794, 7.841, 18.696], [4.043, 2.749, 24.133], [5.516, 6.212, 22.622], [5.532, 9.508, 20.832], [9.578, 7.815, 21.788], [5.41, 3.26, 18.817], [1.242, 6.256, 20.505], [5.964, 1.0, 18.792], [2.195, 8.499, 15.536], [2.936, 7.775, 23.879], [8.232, 9.829, 20.809], [1.148, 4.425, 22.44], [5.41, 2.679, 22.592], [7.87, 1.012, 23.771], [0.478, 6.421, 22.422], [4.722, 2.473, 20.497], [2.186, 1.756, 15.238], [4.486, 0.511, 20.08], [2.696, 4.428, 23.742], [3.497, 9.73, 24.328], [9.006, 4.013, 21.903], [7.188, 6.865, 21.527], [0.078, 2.623, 22.699], [0.889, 1.082, 19.15], [6.115, 8.161, 23.424], [6.965, 6.0, 24.12], [3.902, 4.332, 22.097], [6.43, 4.398, 22.216], [5.001, 7.662, 14.606], [8.83, 9.533, 23.733], [1.242, 8.37, 22.97], [0.084, 6.806, 18.945], [6.911, 9.789, 15.312], [6.365, 0.86, 14.061], [7.99, 4.719, 20.14], [8.091, 7.634, 23.294], [5.423, 5.183, 17.084], [9.239, 2.682, 24.252], [10.185, 7.492, 14.115], [1.565, 2.758, 24.305], [1.666, 6.184, 24.184], [1.22, 0.766, 22.764], [7.314, 2.851, 19.918], [7.334, 8.255, 19.972], [1.217, 3.015, 18.286], [9.834, 2.54, 16.01], [10.327, 9.862, 22.171], [3.97, 7.802, 22.221], [9.438, 5.378, 15.94], [4.559, 6.201, 18.538], [6.254, 0.069, 24.51], [9.99, 3.877, 17.444], [3.502, 4.594, 19.208], [1.175, 2.432, 20.78], [2.839, 0.018, 19.121], [0.465, 1.039, 15.533], [1.644, 4.18, 19.893], [6.012, 5.192, 19.688], [8.002, 4.326, 23.618], [0.547, 8.106, 17.548], [6.533, 0.951, 22.206], [0.385, 10.043, 20.292], [8.589, 6.798, 19.249], [6.764, 2.765, 24.101], [9.395, 6.058, 23.63], [3.92, 0.953, 22.257], [4.121, 6.04, 24.142], [2.446, 9.115, 17.529], [2.795, 1.148, 23.903], [3.007, 7.422, 18.352], [7.72, 9.624, 18.37], [3.188, 9.072, 12.489], [8.202, 0.94, 13.25], [4.116, 2.458, 17.595], [4.08, 2.229, 15.636], [7.239, 7.523, 16.364], [10.393, 10.075, 14.327], [7.952, 4.325, 17.873], [9.994, 4.61, 19.52], [7.872, 0.874, 19.56], [8.064, 3.292, 12.145], [7.301, 5.546, 16.381], [2.164, 3.464, 12.971], [10.446, 2.215, 13.015], [9.36, 5.37, 13.777], [3.726, 9.089, 14.396], [6.841, 7.913, 14.296], [0.813, 6.847, 15.816], [7.387, 5.855, 14.385], [4.336, 0.463, 14.411], [1.676, 5.454, 14.747], [4.326, 9.515, 16.798], [6.27, 9.154, 17.088]]}, "structure_after_r2SCAN": {"cell_angstrom": [10.5, 10.5, 30.0], "elements": "O O O Si O O O Si Si Si O O O O Si O O O O O O O O O O Si Si O O O Si Si O Si O O Si O O O Si Si Si O Si O O Si O O O O O O O O Si O Si O O Si Si O Si O Si Si O Si O O O Hf O O Hf O O Hf O O O Hf O O Hf Hf Hf O O Hf Hf O O O Hf Hf O O O O O O O Hf O Hf Hf Hf O O O O O O O Hf O O Hf O O Hf O Hf O O O Hf Hf O Hf O O O O O O O O Hf Hf O O O O O Sn O O O O Sn O Sn O O Sn Sn Sc Sc O O O O Sn", "tags": "10011101101011011000001010011010111000100000101001110010001011000011011122122111111212222111221121222212211112121222111122112111111121211222212111111111111111111111111", "positions_angstrom": [[6.231, 9.67, 12.732], [8.244, 7.063, 5.49], [1.873, 1.411, 7.309], [2.49, 4.542, 13.736], [0.808, 5.472, 17.494], [2.237, 6.188, 10.483], [1.326, 9.439, 7.578], [6.336, 6.185, 10.895], [10.005, 2.722, 9.914], [7.905, 9.722, 8.785], [6.076, 3.116, 10.175], [9.821, 8.393, 6.768], [6.945, 7.456, 11.684], [9.158, 1.658, 10.83], [4.308, 3.884, 6.698], [1.862, 0.756, 11.944], [3.74, 4.047, 10.77], [9.495, 9.501, 9.115], [7.973, 9.884, 5.574], [5.726, 4.216, 5.975], [7.394, 2.097, 5.842], [3.8, 10.243, 7.803], [8.672, 8.978, 12.457], [7.485, 3.846, 7.891], [7.313, 5.861, 9.635], [7.238, 3.66, 6.278], [0.405, 1.994, 7.058], [0.935, 2.887, 10.652], [6.226, 4.981, 11.959], [1.698, 5.361, 8.045], [3.546, 5.596, 11.206], [2.68, 9.256, 8.426], [0.991, 0.118, 17.18], [2.072, 9.678, 11.595], [5.783, 2.292, 12.596], [7.784, 0.582, 7.904], [1.443, 4.853, 6.514], [3.001, 4.612, 6.004], [3.323, 4.199, 15.053], [8.394, 4.509, 5.5], [8.338, 4.94, 8.749], [3.43, 1.327, 7.699], [1.965, 6.646, 8.984], [0.536, 7.417, 9.041], [7.245, 9.072, 11.672], [4.382, 4.26, 8.302], [9.322, 4.19, 9.788], [0.031, 8.687, 8.171], [7.431, 8.528, 7.747], [2.404, 9.598, 10.002], [5.907, 2.367, 15.369], [9.497, 1.632, 18.664], [0.649, 3.451, 6.422], [0.347, 5.81, 5.711], [7.141, 9.702, 10.193], [4.195, 2.248, 6.611], [9.213, 5.822, 6.026], [9.158, 5.789, 7.653], [6.512, 3.405, 11.76], [9.852, 1.128, 6.178], [3.238, 5.643, 12.79], [1.341, 2.25, 12.095], [8.248, 0.815, 6.35], [3.086, 7.684, 8.365], [8.273, 8.459, 6.331], [10.147, 2.132, 8.454], [10.142, 8.828, 13.138], [4.543, 3.284, 9.606], [3.798, 1.894, 9.171], [8.961, 2.033, 12.417], [0.675, 8.882, 11.901], [4.775, 6.48, 10.586], [9.233, 0.921, 22.14], [5.31, 9.758, 22.841], [5.828, 7.741, 18.527], [4.036, 2.615, 24.038], [5.509, 6.078, 22.528], [5.558, 9.354, 20.71], [9.578, 7.682, 21.651], [5.35, 3.153, 18.776], [1.295, 6.142, 20.426], [5.937, 0.882, 18.71], [2.203, 8.298, 15.483], [2.929, 7.641, 23.785], [8.266, 9.739, 20.663], [1.141, 4.291, 22.345], [5.403, 2.545, 22.498], [7.863, 0.878, 23.676], [0.472, 6.288, 22.328], [4.666, 2.342, 20.405], [2.099, 1.669, 15.134], [4.482, 0.376, 20.025], [2.689, 4.294, 23.648], [3.49, 9.596, 24.233], [9.0, 3.894, 21.796], [7.186, 6.727, 21.399], [0.071, 2.489, 22.605], [0.892, 0.993, 19.096], [6.108, 8.027, 23.33], [6.958, 5.866, 24.026], [3.895, 4.198, 22.002], [6.424, 4.264, 22.121], [5.051, 7.634, 14.42], [8.823, 9.4, 23.638], [1.235, 8.236, 22.875], [0.053, 6.672, 18.941], [6.849, 9.817, 15.259], [6.297, 0.939, 14.045], [7.955, 4.654, 20.088], [8.084, 7.5, 23.2], [5.421, 5.193, 16.895], [9.232, 2.548, 24.158], [10.067, 7.371, 13.967], [1.558, 2.624, 24.21], [1.66, 6.05, 24.089], [1.213, 0.632, 22.67], [7.281, 2.768, 19.808], [7.302, 8.187, 19.91], [1.254, 2.963, 18.273], [9.841, 2.524, 15.933], [10.32, 9.728, 22.077], [3.963, 7.668, 22.127], [9.434, 5.364, 15.958], [4.556, 6.118, 18.419], [6.247, -0.065, 24.416], [10.022, 3.731, 17.48], [3.526, 4.506, 19.091], [1.203, 2.296, 20.709], [2.849, -0.084, 19.024], [0.4, 0.95, 15.477], [1.73, 4.082, 19.93], [5.991, 5.1, 19.55], [7.995, 4.192, 23.523], [0.505, 8.003, 17.486], [6.526, 0.817, 22.112], [0.397, 9.935, 20.18], [8.557, 6.71, 19.132], [6.757, 2.631, 24.006], [9.388, 5.924, 23.536], [3.913, 0.819, 22.162], [4.114, 5.906, 24.047], [2.443, 9.042, 17.493], [2.788, 1.015, 23.809], [2.987, 7.346, 18.286], [7.733, 9.559, 18.258], [3.182, 9.021, 12.529], [8.227, 1.059, 13.396], [4.082, 2.35, 17.516], [3.92, 2.319, 15.582], [7.293, 7.487, 16.177], [10.464, 9.925, 14.245], [7.974, 4.268, 17.805], [10.022, 4.579, 19.481], [7.87, 0.808, 19.454], [8.137, 3.454, 12.27], [7.32, 5.523, 16.375], [2.332, 3.228, 12.836], [10.466, 2.294, 13.013], [9.49, 5.405, 13.989], [3.754, 9.07, 14.428], [6.866, 7.97, 14.18], [0.826, 6.839, 15.935], [7.551, 5.751, 14.219], [4.306, 0.474, 14.411], [0.982, 5.156, 14.186], [4.297, 9.368, 16.648], [6.272, 9.091, 17.012]]}, "run_times": ["melt and quench of 2 cells with the learned potential PET-MAD, 64 runs (167 atoms): 2,119 to 5,516 s each on 4 vCPUs (AMD EPYC, Intel Xeon).", "r²SCAN relaxation, 127 runs (167 atoms): 116 to 1,240 s each on 16 vCPUs (AMD EPYC, Intel Xeon).", "HSE06 single point, 4 runs (167 atoms): 439 to 842 s each on 16 vCPUs (AMD EPYC, Intel Xeon)."]}